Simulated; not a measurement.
{"formula": "ScIn2Sn", "space_group": "P4/mmm", "property": "orbital make-up of the electronic states", "method": {"name": "r²SCAN, with Löwdin's projections of the states", "program": "our DFT code", "known_error": "In our tests on 61 crystals, our DFT code and VASP agreed within 0.05 eV on a centre and 1 point on a share nine times in ten, but another choice of orbitals often changes a share by 10 to 60% of itself, and typically moves a centre by 0.1 eV, or by 0.3 for an early metal's d and 0.7 for a metal's p."}, "notes": ["Our DFT code projects the states on free atoms' orbitals, made orthogonal by Löwdin's method, and our own script averages over energy, so counts and shares are approximate.", "A shell's centre is the mean energy of the middle 80% of its filled states, over all its element's atoms, and its marks are the means around their 10% and 90% points. Its count includes its share of the bonds, so a formally empty shell has one too.", "Energies are from the Fermi level, and states are counted down to −17 eV. A shell may have gaps between its marks, so its centre is a mean and needn't be a level. Weight in a distant band can pull a mark far out, and the centre too.", "Densities of states are of both spins, and are converged to about 5%, except beside narrow peaks and in dips. Those at the Fermi level are averaged over about 0.1 eV, so beside a steep edge they take in its tail.", "The rest of the states lies in shells that aren't named, such as most elements' outer s, or in no orbital, as between the atoms. Most metals' empty p shells aren't projected on, so their neighbours' counts and shares take in part of that weight.", "The d shell of Sc is wide enough to take in part of the neighbours' states, so its weight in the filled states and at the Fermi level can be too high.", "These states are calculated without spin–orbit coupling, which would split In 5p and Sn 5p.", "The remaining notes are on the crystal's structure and ground state.", "r²SCAN puts grey tin, the reference for Sn, about 0.1 eV per atom too far below white tin, the metal (against the real difference in Mehl et al., arXiv:2010.07168). So a metal's formation energy can be about 0.1 eV too high for each Sn atom, as our fit to measured intermetallics also finds, with a wide scatter. That changes its energy above the hull only where elemental Sn is a competing phase."], "structure": {"cell": {"a": 4.402, "c": 4.799}, "sites": [["Sc", "1a", 0, 0, 0], ["In", "2e", 0, 0.5, 0.5], ["Sn", "1c", 0.5, 0.5, 0]], "relaxed_in": "r²SCAN", "starting_structure": "a calculated one, made by putting other elements into a structure from the Materials Project or the Crystallography Open Database and relaxing it with the learned potential PET-OMat"}, "values": {"filled_shells": {"Sc 3d": {"electrons_per_atom": 2.0, "centre_eV": -1.96, "lower_mark_eV": -5.6, "upper_mark_eV": -0.3}, "In 5s": {"electrons_per_atom": 1.2, "centre_eV": -5.6, "lower_mark_eV": -9.4, "upper_mark_eV": -1.5}, "In 5p": {"electrons_per_atom": 2.1, "centre_eV": -3.76, "lower_mark_eV": -8.6, "upper_mark_eV": -0.7}, "Sn 5s": {"electrons_per_atom": 1.5, "centre_eV": -7.18, "lower_mark_eV": -9.8, "upper_mark_eV": -1.9}, "Sn 5p": {"electrons_per_atom": 2.6, "centre_eV": -3.34, "lower_mark_eV": -7.1, "upper_mark_eV": -1.0}}, "states_at_the_fermi_level_per_eV_per_atom": 0.45, "mean_states_per_eV_per_atom_in_ranges_from_the_fermi_level": {"−1.5 to 0 eV": 0.43, "−0.3 to 0 eV": 0.41, "0 to 0.3 eV": 0.48, "0 to 1.5 eV": 0.75}, "shares_at_the_fermi_level_percent": {"Sc 3d": 37, "In 5p": 30, "Sn 5p": 13, "In 5s": 10, "Sn 5s": 5, "the rest": 4}, "states_at_the_fermi_level_per_eV_per_atom_of_its_element": {"Sc 3d": 0.67, "In 5s": 0.087, "In 5p": 0.27, "Sn 5s": 0.091, "Sn 5p": 0.24}}, "ground_state": {"method": "r²SCAN", "program": "our DFT code", "energy_above_hull_meV_per_atom": 38, "magnetic_order": "none"}, "notes_on_the_results": {"notes": ["Within 1.5 eV of the Fermi level the density of states, per eV and atom and averaged over about 0.1 eV, is highest (1.36) at +1.35 eV. Within 1.5 eV of the Fermi level it is lowest (0.37) at −0.25 eV."]}, "run_times": {"this_property": ["Our DFT code, r²SCAN single point with density of states (4 atoms, 8×8×8 k-mesh, 3,150-point k-mesh for the density of states): 19 s on 4 vCPUs (AMD EPYC)."]}}